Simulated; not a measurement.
{"formula": "HgCdTe2", "space_group": "I-42d", "property": "band gap under pressure", "method": {"name": "r²SCAN+rVV10, from cells of slightly less and more volume with the shape and atoms relaxed, at 0 K", "program": "dft", "known_error": "In our tests of r²SCAN on nine mostly stiff crystals without moments, the gap's dE/d ln V was on average 1.0 eV from the measured one and its dE/dP 7 meV per GPa, though a soft crystal's error per GPa can be many times that."}, "notes": ["The remaining notes are on the crystal's structure and ground state.", "The ground state's two gaps alone don't show whether spin–orbit coupling has inverted the bands.", "With spin–orbit coupling a gap in r²SCAN+rVV10 is usually too narrow, unless the bands are inverted, so it needn't be nearer the real one than the gap without."], "caution": "Some of these results are doubtful; see the notes after them.", "structure": {"cell": {"a": 6.517, "c": 13.057}, "sites": [["Hg", "4a", 0, 0, 0], ["Cd", "4b", 0, 0, 0.5], ["Te", "8d", 0.251, 0.25, 0.125]], "relaxed_in": "r²SCAN+rVV10", "starting_structure": "a calculated one from the Open Quantum Materials Database"}, "values": {"gap_slope_with_pressure_meV_per_GPa": 65.5, "gap_slope_with_log_volume_eV": -2.82, "least_direct_gap_slope_with_log_volume_eV": -2.82, "hydrostatic_bulk_modulus_GPa": 43.0}, "ground_state": {"method": "r²SCAN+rVV10", "program": "dft", "energy_above_hull_meV_per_atom": 5, "band_gap_eV": 0.34, "band_gap_with_spin_orbit_eV": 0.09, "magnetic_order": "none"}, "notes_on_the_results": {"notes": ["With 1% less and more volume (steps of 0.01 in ln V), and the shape and atoms relaxed, the pressure changes by +0.44 and −0.42 GPa, which is a bulk modulus of 43.0 GPa. Each 1% of volume changes a by 0.34% and c by 0.32%.", "The r²SCAN+rVV10 gap changes by +28 meV when squeezed and by −28 meV when stretched, so dE/d ln V is −2.82 eV and dE/dP is 65.5 meV per GPa.", "The gap stays direct, so the least direct gap has nearly the same slope.", "Spin–orbit coupling more than halves the gap in r²SCAN+rVV10, so these values, which leave it out, may be far off.", "The remaining notes are on the crystal's structure and ground state.", "In r²SCAN+rVV10, a gap as narrow as this crystal's is often half the real one, or less."]}, "run_times": {"this_property": ["r²SCAN+rVV10 relaxation in a fixed cell, 5 runs (8 atoms, 147 k-points): from 6 s to 11 s (both of those: 1 step) on 16 vCPUs (AMD EPYC), summing to 42 s.", "r²SCAN+rVV10 single point with band energies, 3 runs (8 atoms, 75 k-points, bands at 31 k-points): 18 to 19 s each on 4 vCPUs (AMD EPYC), summing to 55 s.", "Together these used 15 vCPU-minutes."]}}